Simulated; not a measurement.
{"formula": "BaSnSi2O6", "space_group": "Cmcm", "property": "electric field gradients and quadrupole couplings", "method": {"name": "r²SCAN", "program": "dft", "known_error": "In our tests on 74 crystals, 83 quadrupole couplings of various elements lay typically 10% from the measured ones, and within 25% four times in five, though small ones can be far off."}, "notes": ["The gradients are for atoms at rest. Vzz is the tensor's principal value of largest size. A coupling is the size of eQVzz/h, for the isotope's tabulated quadrupole moment Q (Stone, IAEA, INDC(NDS)-0833, 2021). A site's number counts its element's sites in the structure's order.", "Spin–orbit coupling is left out, which can move the gradients at and beside Sn. In our tests it moved some heavy elements' by next to nothing, and Bi's in Bi₂Se₃ by over half.", "The remaining notes are on the crystal's structure and ground state.", "The gap in r²SCAN is typically 20 to 30% too narrow, by our tests."], "caution": "Some of these results are doubtful; see the notes after them.", "structure": {"cell": {"a": 5.435, "b": 15.449, "c": 7.205}, "sites": [["Ba", "4c", 0, 0.2851, 0.25], ["Sn", "4c", 0, 0.5792, 0.25], ["Si", "8f", 0, 0.104, 0.5268], ["O", "4a", 0, 0, 0], ["O", "4c", 0, 0.8727, 0.25], ["O", "16h", 0.2463, 0.147, 0.057]], "relaxed_in": "r²SCAN", "starting_structure": "a guess, made by putting other elements into another crystal's structure, and relaxing or resizing it with learned potentials"}, "values": {"sites": {"Ba": {"Vzz_1e21_V_per_m2": -9.16, "asymmetry": 0.08, "isotope": "137Ba", "quadrupole_coupling_size_MHz": 52.3, "highest_NQR_line_MHz": 26.2}, "Sn": {"Vzz_1e21_V_per_m2": -14.3, "asymmetry": 0.05}, "Si": {"Vzz_1e21_V_per_m2": -2.69, "asymmetry": 0.89}, "O1": {"Vzz_1e21_V_per_m2": 9.39, "asymmetry": 0.13, "Vzz_axis": "towards a neighbouring Si", "isotope": "17O", "quadrupole_coupling_size_MHz": 5.81, "highest_NQR_line_MHz": 1.74}, "O2": {"Vzz_1e21_V_per_m2": 8.29, "asymmetry": 0.14, "Vzz_axis": "along c", "isotope": "17O", "quadrupole_coupling_size_MHz": 5.13, "highest_NQR_line_MHz": 1.53}, "O3": {"Vzz_1e21_V_per_m2": 5.35, "asymmetry": 0.65, "Vzz_axis": "at 21° to its shortest bond (to Si)", "isotope": "17O", "quadrupole_coupling_size_MHz": 3.31, "highest_NQR_line_MHz": 0.928}}}, "ground_state": {"method": "r²SCAN", "program": "dft", "energy_above_hull_meV_per_atom": 1, "magnetic_order": "none"}, "notes_on_the_results": {"notes": ["By Löwdin's projections, O1's p orbital along the axis of Vzz holds 1.59 electrons, and the two across it 1.82 each on average; O2's p orbital along the axis of Vzz holds 1.60 electrons, and the two across it 1.80 each on average; O3's p orbital along the axis of Vzz holds 1.61 electrons, and the two across it 1.75 each on average. These counts move charge from anions to cations, so they compare only between sites with like neighbours, and to about 0.03 electron. In our tests such counts followed large changes of a gradient, but not always those of about 10%.", "Where the asymmetry is near 1, Vzz's sign and axis say little."]}, "run_times": {"this_property": ["r²SCAN single point with electric field gradients (20 atoms, 144 k-points): 18 s on 4 vCPUs (AMD EPYC).", "r²SCAN single point (20 atoms, 144 k-points): 38 s on 4 vCPUs (AMD EPYC).", "Together these used 3.7 vCPU-minutes."]}}